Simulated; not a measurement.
{"formula": "UPt2Si2", "space_group": "P4/nmm", "property": "plasma frequency and Fermi velocity", "method": {"name": "r²SCAN", "program": "The DFT code and BoltzTraP2 26.3.1", "known_error": "In our tests on 28 metals, its plasma frequencies missed the measured ones by 13% in the median and were mostly too high, most of all in the magnets Fe and FeSn, at 1.7 and 2.6 times the measured."}, "notes": ["BoltzTraP2 interpolated the bands from 1855 irreducible k-points. The sums over the Fermi surface are at 300 K, without spin–orbit coupling. The plasma frequency is Drude's, unscreened. All electrons are taken to have one mean free path λ, which isn't calculated. Correlations that make electrons heavier are left out.", "In reality an actinide's 5f bands are much changed by spin–orbit coupling and by correlation, which are left out, so these figures are only a rough guide wherever those bands reach the Fermi level.", "These are the figures of the magnetic order that is given, and can change much with that order.", "The remaining notes are on the crystal's structure and ground state.", "A partly filled 5f shell has several states in r²SCAN, and a calculation can end in one that is up to 0.1 eV per atom above the lowest, with another gap and another ranking of the magnetic orders. In our tests, r²SCAN's volumes for metals with moments on uranium ran from 4% too small to 7% too large.", "DFT can miss strong correlation in the 5f bands of uranium, so the real states at the Fermi level may be quite different.", "r²SCAN can give a metal moments that are too large, or that the real one lacks, and can choose the wrong order."], "caution": "The crystal's structure or ground state is in some doubt; see the notes after the results.", "structure": {"origin_choice": 2, "cell": {"a": 4.268, "c": 9.619}, "sites": [["U", "2c", 0.25, 0.25, 0.2535], ["Pt", "2a", 0.75, 0.25, 0], ["Pt", "2c", 0.25, 0.25, 0.62], ["Si", "2b", 0.75, 0.25, 0.5], ["Si", "2c", 0.25, 0.25, 0.8686]], "relaxed_in": "r²SCAN", "starting_structure": "a measured one from the Crystallography Open Database"}, "values": {"plasma_frequency_eV": 3.04, "rms_fermi_velocity_1e5_m_per_s": 3.64, "resistivity_times_mean_free_path_1e-16_ohm_m2": 21.0, "lowest_plasma_frequency_eV": 2.18, "highest_plasma_frequency_eV": 3.39, "resistivity_times_mean_free_path_along_best_axis_1e-16_ohm_m2": 17.9, "resistivity_times_mean_free_path_along_worst_axis_1e-16_ohm_m2": 32.0}, "ground_state": {"method": "r²SCAN", "program": "dft", "energy_above_hull_meV_per_atom": 0, "magnetic_order": "antiferromagnetic"}, "notes_on_the_results": {"notes": ["The plasma frequency is 3.39 eV in the ab plane and 2.18 along c, with a root mean square of 3.04. On their own k-mesh, these sums have 0.47 states per eV and atom at the Fermi level.", "The resistivity times λ is 17.9 × 10⁻¹⁶ Ω m² in the ab plane and 32.0 along c, with a harmonic mean of 21.0.", "The remaining notes are on the crystal's structure and ground state.", "The ground state's moments on uranium are the spins alone, without the orbital moments that spin–orbit coupling brings. The real moments on uranium, and their order, may be quite different, and in many such metals they vanish.", "In its magnetic order, a distortion strains the crystal by up to 0.3%, which is averaged out in the structure that is given."]}, "run_times": {"this_property": ["r²SCAN single point with band energies, 13 runs (20 atoms, 240 k-points, spin-polarised): from 2.0 min (bands at 50 k-points) to 4.2 min (bands at 464 k-points) on 16 vCPUs (AMD EPYC), summing to 42 min.", "BoltzTraP2, band interpolation and Boltzmann transport, 5 runs (20 atoms): from 4 s (18 bands, 50 irreducible k-points) to 27 s (22 bands, 1,855 irreducible k-points) on 4 vCPUs (AMD EPYC), summing to 50 s.", "Together these used 11 vCPU-hours."]}}